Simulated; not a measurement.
{"formula": "NiC2N4H2", "space_group": "Pnnm", "property": "phonon spectrum", "method": {"name": "harmonic phonons by finite displacements in r²SCAN", "program": "The DFT code for the forces and phonopy 4.13 for the interpolation, with our own scripts for the force constants and sums", "known_error": "In our tests of r²SCAN on magnetic insulators, mostly with a U, the highest optical frequency at Γ, without any longitudinal shift, was typically 1% from the measured one and at worst 35% (17 crystals), and the entropy, which lacks the spins' part, up to 22% too low (4)."}, "notes": ["The force constants are from frozen waves at 12 distinct wavevectors, on a superlattice that is at least 12 Å across.", "The LO–TO splitting is from Born charges and ε∞ found by perturbation theory with PBEsol+U, on the crystal as relaxed in PBEsol+U, with a U of 6.2 eV on Ni, so the longitudinal modes and the highest frequency are less sure than the rest.", "The optical frequencies at Γ are without the shift of the longitudinal modes.", "The sums over the modes are given whether or not the crystal survives to each temperature, and leave out anharmonicity, thermal expansion and the spins' part.", "An instability between the calculated wavevectors could be missed, as could a weak one to a uniform strain.", "The Debye temperature is that of a Debye spectrum with the same mean frequency, and can lie far from the usual one, which rests on the sound waves.", "The dispersion's lines are in the reciprocal axes of the conventional cell, and run from Γ up to the wave that doubles the primitive cell. A point with * is interpolated, which is least sure for the lowest branches, and can make a real mode imaginary. At ζ = 0 the longitudinal modes have their shift for that direction.", "Wavevectors q are in the reciprocal axes of the conventional cell.", "The remaining notes are on the crystal's structure and ground state.", "r²SCAN can choose the wrong magnetic order, or give one to a crystal that really has none."], "caution": "The crystal's structure or ground state is in some doubt; see the notes after the results.", "structure": {"cell": {"a": 6.504, "b": 8.609, "c": 3.238}, "sites": [["Ni", "2a", 0, 0, 0], ["C", "4g", 0.174, 0.3418, 0], ["N", "4g", 0.0847, 0.224, 0], ["N", "4g", 0.2844, 0.4675, 0], ["H", "4g", 0.1971, 0.5656, 0]], "relaxed_in": "r²SCAN", "starting_structure": "a measured one from the Crystallography Open Database"}, "values": {"has_imaginary_modes": false, "highest_frequency_cm-1": 3471, "optical_frequencies_at_gamma_cm-1": [58, 145, 151, 165, 171, 174, 186, 204, 206, 220, 224, 234, 264, 265, 266, 272, 288, 305, 320, 333, 344, 353, 367, 539, 540, 554, 556, 556, 567, 585, 591, 625, 634, 642, 656, 1171, 1183, 1185, 1202, 1204, 1207, 1222, 1222, 2257, 2258, 2282, 2290, 3462, 3462, 3462, 3466], "highest_longitudinal_frequency_at_gamma_cm-1": 3471, "frequencies_at_zone_boundary_cm-1": {"q = (1/2, 0, 0)": [34, 34, 93, 93, 120, 120, 167, 167, 194, 194, 196, 196, 238, 238, 239, 239, 277, 277, 278, 278, 303, 303, 349, 349, 358, 358, 546, 546, 550, 550, 573, 573, 579, 579, 630, 630, 649, 649, 1173, 1173, 1198, 1198, 1208, 1208, 1226, 1226, 2254, 2254, 2298, 2298, 3461, 3461, 3466, 3466], "q = (1/2, 1/2, 0)": [36, 36, 63, 63, 156, 156, 160, 160, 162, 162, 205, 205, 231, 231, 259, 259, 280, 280, 283, 283, 326, 326, 328, 328, 336, 336, 546, 546, 550, 550, 573, 573, 580, 580, 638, 638, 640, 640, 1186, 1186, 1190, 1190, 1209, 1209, 1225, 1225, 2257, 2257, 2298, 2298, 3462, 3462, 3467, 3467], "q = (0, 1/2, 0)": [39, 39, 85, 85, 105, 105, 164, 164, 191, 191, 194, 194, 241, 241, 247, 247, 278, 278, 285, 285, 311, 311, 330, 330, 360, 360, 540, 540, 556, 556, 562, 562, 590, 590, 634, 634, 645, 645, 1188, 1188, 1202, 1202, 1206, 1206, 1219, 1219, 2268, 2268, 2297, 2297, 3462, 3462, 3467, 3467], "q = (0, 0, 1/2)": [128, 128, 148, 148, 178, 178, 196, 196, 198, 198, 220, 220, 253, 253, 272, 272, 289, 289, 302, 302, 312, 312, 331, 331, 357, 357, 561, 561, 575, 575, 591, 591, 598, 598, 698, 698, 708, 708, 1176, 1176, 1192, 1192, 1192, 1192, 1208, 1208, 2239, 2239, 2245, 2245, 3460, 3460, 3461, 3461], "q = (1/2, 0, 1/2)": [133, 133, 157, 157, 177, 177, 190, 190, 202, 202, 222, 222, 242, 242, 263, 263, 295, 295, 303, 303, 310, 310, 344, 344, 346, 346, 563, 563, 573, 573, 590, 590, 599, 599, 682, 682, 724, 724, 1178, 1178, 1184, 1184, 1195, 1195, 1211, 1211, 2237, 2237, 2247, 2247, 3460, 3460, 3462, 3462], "q = (1/2, 1/2, 1/2)": [135, 135, 141, 141, 172, 172, 190, 190, 212, 212, 228, 228, 243, 243, 276, 276, 282, 282, 308, 308, 316, 316, 332, 332, 348, 348, 564, 564, 573, 573, 590, 590, 599, 599, 683, 683, 727, 727, 1178, 1178, 1183, 1183, 1195, 1195, 1211, 1211, 2237, 2237, 2247, 2247, 3460, 3460, 3462, 3462], "q = (0, 1/2, 1/2)": [137, 137, 152, 152, 162, 162, 195, 195, 197, 197, 226, 226, 250, 250, 267, 267, 293, 293, 301, 301, 319, 319, 342, 342, 342, 342, 563, 563, 574, 574, 591, 591, 598, 598, 701, 701, 709, 709, 1176, 1176, 1191, 1191, 1192, 1192, 1208, 1208, 2239, 2239, 2245, 2245, 3460, 3460, 3462, 3462]}, "dispersion_cm-1": {"(ζ, 0, 0)": {"ζ = 0": [0, 0, 0, 58, 145, 151, 165, 171, 174, 194, 204, 206, 219, 224, 234, 264, 265, 272, 286, 288, 305, 320, 333, 353, 359, 367, 539, 541, 554, 556, 556, 567, 586, 591, 625, 634, 642, 656, 1171, 1183, 1185, 1203, 1207, 1218, 1222, 1223, 2257, 2258, 2290, 2309, 3462, 3462, 3462, 3471], "ζ = 1/4*": [16, 51, 56, 61, 124, 154, 156, 171, 193, 194, 198, 199, 221, 232, 238, 255, 268, 273, 285, 288, 299, 315, 341, 352, 358, 363, 541, 543, 552, 554, 562, 570, 583, 587, 627, 633, 644, 654, 1171, 1177, 1191, 1203, 1206, 1213, 1225, 1225, 2255, 2256, 2292, 2306, 3461, 3462, 3464, 3470], "ζ = 1/2": [34, 34, 93, 93, 120, 120, 167, 167, 194, 194, 196, 196, 238, 238, 239, 239, 277, 277, 278, 278, 303, 303, 349, 349, 358, 358, 546, 546, 550, 550, 573, 573, 579, 579, 630, 630, 649, 649, 1173, 1173, 1198, 1198, 1208, 1208, 1226, 1226, 2254, 2254, 2298, 2298, 3461, 3461, 3466, 3466]}, "(0, ζ, 0)": {"ζ = 0": [0, 0, 0, 58, 145, 151, 165, 171, 174, 186, 204, 206, 220, 224, 234, 264, 265, 266, 272, 288, 305, 333, 339, 344, 362, 367, 539, 541, 554, 556, 556, 567, 585, 597, 625, 634, 642, 656, 1183, 1185, 1202, 1203, 1204, 1210, 1222, 1223, 2257, 2282, 2290, 2305, 3462, 3462, 3466, 3471], "ζ = 1/4*": [21, 47, 50, 53, 129, 143, 155, 171, 174, 195, 199, 202, 227, 234, 237, 262, 271, 273, 273, 285, 310, 325, 333, 341, 357, 365, 539, 540, 555, 556, 558, 566, 586, 595, 628, 637, 640, 653, 1185, 1186, 1202, 1203, 1204, 1208, 1221, 1221, 2260, 2277, 2293, 2302, 3462, 3462, 3466, 3469], "ζ = 1/2": [39, 39, 85, 85, 105, 105, 164, 164, 191, 191, 194, 194, 241, 241, 247, 247, 278, 278, 285, 285, 311, 311, 330, 330, 360, 360, 540, 540, 556, 556, 562, 562, 590, 590, 634, 634, 645, 645, 1188, 1188, 1202, 1202, 1206, 1206, 1219, 1219, 2268, 2268, 2297, 2297, 3462, 3462, 3467, 3467]}, "(0, 0, ζ)": {"ζ = 0": [0, 0, 0, 58, 145, 151, 165, 171, 174, 186, 204, 219, 224, 234, 234, 264, 265, 266, 272, 304, 305, 320, 333, 344, 353, 367, 539, 541, 554, 556, 567, 584, 585, 591, 625, 634, 642, 690, 1171, 1183, 1185, 1202, 1203, 1207, 1222, 1223, 2257, 2258, 2282, 2290, 3462, 3462, 3462, 3466], "ζ = 1/4": [56, 68, 129, 141, 147, 176, 181, 182, 199, 200, 203, 237, 239, 251, 256, 263, 272, 276, 295, 301, 316, 320, 328, 331, 336, 359, 557, 564, 568, 570, 579, 583, 583, 589, 660, 665, 674, 701, 1170, 1185, 1186, 1192, 1199, 1202, 1214, 1216, 2245, 2249, 2264, 2265, 3461, 3461, 3461, 3464], "ζ = 1/2": [128, 128, 148, 148, 178, 178, 196, 196, 198, 198, 220, 220, 253, 253, 272, 272, 289, 289, 302, 302, 312, 312, 331, 331, 357, 357, 561, 561, 575, 575, 591, 591, 598, 598, 698, 698, 708, 708, 1176, 1176, 1192, 1192, 1192, 1192, 1208, 1208, 2239, 2239, 2245, 2245, 3460, 3460, 3461, 3461]}}, "density_of_states": {"bin_width_cm-1": 200, "percent_of_modes": [17, 31, 15, 7, 0, 9, 6, 0, 0, 0, 0, 7, 0, 0, 0, 0, 0, 7]}, "mean_frequency_cm-1": 848, "mean_frequency_by_element_cm-1": {"Ni": 204, "C": 847, "N": 600, "H": 1665}, "debye_temperature_of_the_mean_frequency_K": 1626, "widest_gap_cm-1": 1151, "branch_groups": [{"branches": 26, "range_cm-1": [0, 367], "kinetic_energy_percent": {"N": 59, "Ni": 23, "C": 16}}, {"branches": 8, "range_cm-1": [539, 599], "kinetic_energy_percent": {"C": 53, "N": 35, "H": 12}}, {"branches": 4, "range_cm-1": [625, 727], "kinetic_energy_percent": {"H": 85, "C": 11}}, {"branches": 8, "range_cm-1": [1170, 1226], "kinetic_energy_percent": {"N": 51, "H": 42}}, {"branches": 4, "range_cm-1": [2237, 2309], "kinetic_energy_percent": {"C": 64, "N": 35}}, {"branches": 4, "range_cm-1": [3460, 3471], "kinetic_energy_percent": {"H": 93}}], "zero_point_energy_meV_per_atom": 157.7, "vibrational_free_energy_meV_per_atom": {"50 K": 158, "100 K": 157, "200 K": 151, "298 K": 139, "600 K": 77, "1000 K": -49}, "vibrational_entropy_J_per_K_mol_atoms": {"50 K": 0.7, "100 K": 3.0, "200 K": 8.7, "298 K": 13.6, "600 K": 25.1, "1000 K": 35.2}, "isochoric_heat_capacity_J_per_K_mol_atoms": {"50 K": 1.6, "100 K": 5.5, "200 K": 10.9, "298 K": 14.0, "600 K": 18.5, "1000 K": 21.1}, "isochoric_specific_heat_at_298_K_J_per_g_K": 0.892, "mean_on_site_force_constant_N_per_m": {"Ni": 179, "C": 927, "N": 625, "H": 256}, "rms_displacement_along_one_axis_at_298_K_Å": {"Ni": 0.096, "C": 0.102, "N": 0.114, "H": 0.166}, "rms_displacement_along_one_axis_at_0_K_Å": {"Ni": 0.044, "C": 0.061, "N": 0.065, "H": 0.135}, "rms_displacement_by_axis_at_298_K_Å": {"Ni": {"a": 0.097, "b": 0.082, "c": 0.107}, "C": {"a": 0.106, "b": 0.091, "c": 0.109}, "N": {"a": 0.116, "b": 0.093, "c": 0.128}, "H": {"a": 0.157, "b": 0.126, "c": 0.205}}}, "ground_state": {"method": "r²SCAN", "program": "dft", "energy_above_hull_meV_per_atom": 148, "magnetic_order": "ferromagnetic"}, "notes_on_the_results": {"notes": ["The zone's boundary is listed only where a wave doubles the cell. The softest mode there has 48% of its kinetic energy on Ni, 40% on N and 11% on C, and moves the atoms mostly along c.", "The forces are those of its calculated ferromagnetic order at 0 K.", "The remaining notes are on the crystal's structure and ground state.", "Without a U, the gap in r²SCAN of a compound with moments on an open d shell can be several times too narrow."]}, "run_times": {"this_property": ["r²SCAN single point (18 atoms, 128 k-points, spin-polarised): 17 s on 4 vCPUs (AMD EPYC).", "r²SCAN single point, 107 runs (spin-polarised): from 13 s (18 atoms, 128 k-points) to 85 s (72 atoms, 32 k-points) on 16 vCPUs, summing to 65 min.", "PBEsol+U single point, 2 runs (18 atoms, spin-polarised): 6 s (60 k-points) and 10 s (192 k-points) on 4 vCPUs (AMD EPYC).", "PBEsol+U relaxation (18 atoms, 60 k-points, spin-polarised, 9 steps): 11 s on 16 vCPUs (AMD EPYC).", "PBEsol+U single point with band energies (18 atoms, 192 k-points, bands at 97 k-points, spin-polarised): 13 s on 16 vCPUs (AMD EPYC).", "PBEsol+U single point with band energies, 2 runs (18 atoms, 192 k-points, spin-polarised): 15 s (bands at 10 k-points) and 17 s (bands at 14 k-points) on 4 vCPUs (AMD EPYC).", "PBEsol+U DFPT permittivity and Born charges with their ground state (18 atoms, 84 k-points, further k-points of its own for the field's response, spin-polarised): 25 s on 16 vCPUs (AMD EPYC).", "phonopy, phonon spectrum and thermal properties from given force constants (18 atoms): 5 s on 4 vCPUs (AMD EPYC).", "phonopy, phonon density of states from given force constants (18 atoms): 3 s on 4 vCPUs (AMD EPYC).", "phonopy, phonon dispersion from given force constants (18 atoms): 1 s on 4 vCPUs (AMD EPYC).", "Together these used 18 vCPU-hours."]}}